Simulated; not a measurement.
{"formula": "Mg2Co3Sn", "space_group": "P6_3/mmc", "property": "magnetic ground state among collinear orders", "method": {"name": "r²SCAN", "program": "dft", "known_error": "On metals of V to Ni other than oxides and halides in our tests, it told rightly whether a magnet has a net moment or is an antiferromagnet in 82 of 96, made strong magnets' net moments 14% too large on average, and gave moments to 13 of 22 that have no magnetic order. Its competing phases and elements may have used any of our builds. Put on one zero, their energies agreed within 0.13 meV per atom in nine of ten, but about one magnetic run in fifty ended in another state."}, "notes": ["The moments are spins alone, and a site's is that within a sphere whose radius is about 0.4 of its atom's shortest bond.", "The values with spin–orbit coupling rest on a further run, with no atom moved and the spins started along c. All the others leave it out.", "Moments that are too large can reverse the polarisation's sign, as they do in iron.", "r²SCAN puts the magnetic metals Cr, Fe and Co too low in energy beside many of their compounds, so one that has been made can seem unstable, most of all where that element is among its competing phases.", "In our tests r²SCAN made most magnetic metals' net moments too large, a few by over half. A weak moment can be several times too large, and even a large one may not be real."], "caution": "Some of these results are doubtful; see the notes after them.", "structure": {"cell": {"a": 5.054, "c": 8.309}, "sites": [["Mg", "4f", "1/3", "2/3", 0.072], ["Co", "6h", 0.8223, 0.6446, 0.25], ["Sn", "2a", 0, 0, 0]], "relaxed_in": "r²SCAN", "starting_structure": "a calculated one from the Alexandria database"}, "values": {"magnetic_order": "ferromagnetic", "kind_of_order_is_decided_in_this_method": false, "net_moment_μB_per_formula_unit": 4.61, "magnetisation_T": 0.59, "site_moments_μB": {"Mg": -0.07, "Co": 1.72}, "spin_polarisation_at_fermi_level_percent": -13, "with_spin_orbit": {"sizes_of_spin_moments_μB": {"Co": 1.7}, "net_spin_moment_μB_per_formula_unit": 4.53}, "without_it_on_the_same_k_points": {"sizes_of_spin_moments_μB": {"Co": 1.71}, "net_spin_moment_μB_per_formula_unit": 4.54}, "list_of_orders": [{"order": "parallel spins", "energy_meV_per_magnetic_atom": 0}, {"order": "spins opposed in none of the Co–Co pairs at 2.36 Å, none at 2.69 Å and all at 4.44 Å", "energy_meV_per_magnetic_atom": 7.4}, {"order": "spins opposed in none of the Co–Co pairs at 2.36 Å, none at 2.69 Å and half at 4.44 Å", "energy_meV_per_magnetic_atom": 14.7}, {"order": "spins opposed in none of the Co–Co pairs at 2.36 Å, 2/3 at 2.69 Å and 2/3 at 4.44 Å", "energy_meV_per_magnetic_atom": 16.8}]}, "ground_state": {"method": "r²SCAN", "program": "dft", "energy_above_hull_meV_per_atom": 118}, "notes_on_the_results": {"notes": ["By their coarse meshes of k-points, the list's energies can be several meV off.", "The polarisation is averaged over about 0.1 eV, and is negative since it favours the minority spin.", "The magnetic order is undecided, since the lowest states are too close to rank with confidence. One of them has opposed spins and no net moment, and the values are for another.", "This is the lowest state found from 12 collinear starts. The list's distances and energies, per Co, are from rougher runs with fewer k-points, on the structure relaxed from parallel spins. With the two compared states relaxed and with the full k-points, the best other state (spins opposed in none of the pairs at 2.36 Å, 2/3 at 2.69 Å and 2/3 at 4.44 Å) lies 1.9 meV per Co higher. The list leaves out further states, from +48 up."]}}